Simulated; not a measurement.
{"formula": "Zr4CTe5", "space_group": "C2/m", "property": "optical response and colour of a metal", "method": {"name": "r²SCAN+rVV10", "program": "dft", "known_error": "In our tests on 21 metals, its reflectance near 633 nm missed the measured one by 4 percentage points in the median, but by 19 to 28 in copper, TiN and AuAl₂, and in an earlier test by 38 in VN."}, "notes": ["The spectrum is that of independent particles, without local fields or spin–orbit coupling. The free electrons' damping isn't calculated, but taken as 0.1 eV. The transitions between bands are smeared by 0.1 eV, and their lifetimes, which would smooth peaks and dips, are left out.", "A reflectance is a flat surface's at normal incidence, and the colour is that of its mirror reflection in daylight. They and ε are means over polarisations. The film is free-standing and has that mean ε, and the sunlight is AM1.5G. The sphere is far smaller than the wavelength, and a value for a range is a mean over photon energy. The dip is the lowest clear local minimum from 390 to 750 nm, and its place is only rough.", "The lowest plasmon is taken as the first energy at which ε₁ rises through zero with an ε₂ under 2, or under 5 if that zero is sharp. The strongest peak of energy loss can lie far higher. Over 8 eV ε₁ often grazes zero, so the plasmon can be many eV wide, and another zero could have counted. Its energy hasn't been tested against measurement."], "values": {"unscreened_plasma_energy_of_free_electrons_eV": 2.57, "least_unscreened_plasma_energy_over_polarisations_eV": 1.58, "polarisation_of_plasmon_and_onset": "in the direction in which the crystal conducts best", "lowest_plasmon_eV": 17.82, "interband_onset_eV": null, "reflectance_percent": {"450 nm": 36, "550 nm": 38, "633 nm": 37, "650 nm": 38}, "permittivity_at_633_nm": {"ε1": 9.5, "ε2": 9.9}, "dip_in_reflectance": {"wavelength_nm": 420, "reflectance_percent": 35}, "interband_ε2": {"0.5 eV": 25, "0.75 eV": 22, "1 eV": 12, "1.25 eV": 9.7, "1.5 eV": 7.9, "2 eV": 10, "3 eV": 9.9, "5 eV": 9.2}, "colour_CIELAB": {"L*": 68, "a*": -1, "b*": 2, "C*": 2}, "sunlight_absorbed_by_an_opaque_piece_percent": 58, "daylight_through_a_10_nm_film_percent": 36, "width_of_hyperbolic_range_eV": 0.0, "absorption_of_a_small_sphere_in_water_um2_per_um3": {"400 to 700 nm": 13, "700 to 1350 nm": 7.1}, "mean_interband_ε2_from_800_to_2500_nm": 15}, "structure": {"cell": {"a": 17.272, "b": 3.727, "c": 7.909, "beta": 102.39}, "sites": [["Zr", "4i", 0.1373, 0, 0.0679], ["Zr", "4i", 0.4984, 0, 0.2028], ["C", "2a", 0, 0, 0], ["Te", "2c", 0, 0, 0.5], ["Te", "4i", 0.3279, 0, 0.184], ["Te", "4i", 0.3343, 0, 0.6535]], "relaxed_in": "r²SCAN+rVV10", "starting_structure": "a calculated one from the Alexandria database"}, "ground_state": {"method": "r²SCAN+rVV10", "program": "dft", "energy_above_hull_meV_per_atom": 75, "magnetic_order": "none"}, "notes_on_the_results": {"notes": ["The free electrons' plasma energy is 2.57 eV (3.5 along b, 2.2 at 21° from c and 1.6 at 33° from a). The plasmon is given for light polarised in the direction in which the crystal conducts best. That polarisation's ε₁ first rises through zero at 1.81 eV, but with an ε₂ of 6.7 that is too damped to count as a plasmon. The lowest zero that is sharp, or has little loss, is the plasmon at 17.82 eV.", "Up to 8 eV, the mean ε₂ of the transitions between bands has a local peak of 12 at 2.5 eV. For light polarised in the direction in which the crystal conducts best, the ε₂ of the transitions between bands is already over 1 at 0.3 eV, the lowest energy that is looked at, so no onset is given. A clear window, in which it stays under 1 just above the plasmon, is looked for only where the plasmon lies under 5 eV.", "At 633 nm, by axis, ε is 1.6 + 6.5i along b, 12 + 12i along c and 15 + 12i perpendicular to the bc plane. Depending on the polarisation, the reflectance runs from 31 to 42%, a contrast of 11 points.", "The absorption of a small sphere of it in water has no strong, clear peak between 0.5 and 5 eV, but rises to 46 μm² per μm³ by 5 eV. The sphere's plasmon needs ε₁ near −3.5 and a small ε₂.", "From 0.36 eV to 1.80 eV, ε₁ is negative for one polarisation and positive for another, and that is the widest of several such stretches. But to count as hyperbolic it has to be larger in size than ε₂ in both, and no such range is 0.05 eV wide. Within that stretch it comes nearest at 1.40 eV, where ε is −8.1 + 10i along b and 14 + 7.9i at 50° from c."]}, "run_times": {"this_property": ["r²SCAN+rVV10 single point with independent-particle optics (10 atoms, 288 k-points, 144-point k-mesh for the optics, 156 bands, k·p interpolation between the k-points): 42 s on 16 vCPUs (AMD EPYC)."]}}